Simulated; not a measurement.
{"formula": "Zn2InGa2", "space_group": "I4/mmm", "property": "surface energy and work function", "of": {"face": "(0 0 1)", "termination": "half a plane of In, with Zn at 1.23 Å beneath it as cut"}, "method": {"name": "r²SCAN on a slab", "program": "dft", "known_error": "In our r²SCAN tests, work functions were 0.2 eV too low on average and up to 0.7 (37 faces of 16 crystals), and five elements' mean surface energies within 21% of measurement; compounds' are untested."}, "notes": ["The surface stress is rough: in our test on one face of a metal, it went from 0.8 to 1.9 N/m with the mesh and the thickness.", "The cut leaves half of one plane on each side, and a face that ends in a whole plane can have very different values.", "The cut breaks 25.6 Zn–In (3.05 Å) and 6.4 Zn–Zn (2.45 Å) bonds per nm², for the two new faces together.", "The slab is bare and stoichiometric. A learned potential (PET-OMat) chose its cut and starting positions, from which r²SCAN relaxed it. A reconstruction may have been missed, and no other thickness was tried."], "values": {"surface_energy_J_per_m2": 0.82, "work_function_eV": 4.21, "tensile_surface_stress_averaged_over_directions_N_per_m": 1.0, "outer_atoms_move_out_from_slab_middle_A": {"In": -0.24}}, "structure": {"cell": {"a": 3.952, "c": 11.831}, "sites": [["Zn", "4e", 0, 0, 0.3964], ["In", "2a", 0, 0, 0], ["Ga", "4d", 0, 0.5, 0.25]], "relaxed_in": "r²SCAN", "starting_structure": "a calculated one from the Alexandria database", "slab": {"atoms": 30, "thickness_A": 17.7, "surface_cell": {"a": 3.95, "b": 7.9, "gamma": 90.0}}}, "ground_state": {"method": "r²SCAN", "program": "dft", "energy_above_hull_meV_per_atom": 55, "magnetic_order": "none"}, "notes_on_the_results": {"notes": ["Another cut of this face gives 0.93 J/m², as the mean of its two sides."]}, "run_times": {"this_property": ["The learned potential PET-OMat, first guess at the structure, which DFT may not use (5 atoms): 9 s on 4 vCPUs (AMD EPYC).", "The learned potential PET-OMat, screening and relaxations of candidate slabs, 3 runs (at most 112 atoms): from 41 s (1 face) to 9.8 min (12 faces) on 16 vCPUs (AMD EPYC), summing to 11 min.", "r²SCAN relaxation in a fixed cell, 5 runs (cell with vacuum): from 14 s (15 atoms, 100 k-points, 5 steps) to 1.8 min (40 atoms, 30 k-points, 4 steps) on 16 vCPUs, summing to 4.0 min.", "r²SCAN single point, 6 runs: from 25 s (30 atoms, 98 k-points, cell with vacuum) to 69 s (40 atoms, 63 k-points, cell with vacuum) on 16 vCPUs, summing to 4.3 min.", "r²SCAN single point, 4 runs: from 63 s (5 atoms, 2,156 k-points) to 1.9 min (5 atoms, 2,340 k-points) on 4 vCPUs (Intel Xeon), summing to 6.6 min.", "Together these used 5.7 vCPU-hours.", "These runs were for 5 cuts of its faces together."]}}